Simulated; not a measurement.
{"formula": "TlPaWO6", "space_group": "Imma", "property": "electric field gradients and quadrupole couplings", "method": {"name": "r²SCAN", "program": "dft", "known_error": "In our tests on 74 crystals, 83 quadrupole couplings of various elements lay typically 10% from the measured ones, and within 25% four times in five, though small ones can be far off."}, "notes": ["The gradients are for atoms at rest. Vzz is the tensor's principal value of largest size. A coupling is the size of eQVzz/h, for the isotope's tabulated quadrupole moment Q (Stone, IAEA, INDC(NDS)-0833, 2021). A site's number counts its element's sites in the structure's order. The gradients are calculated with harder PAW data than usual, which can change the gradients at elements other than Pa by about a tenth.", "Spin–orbit coupling is left out, which can move the gradients at and beside Tl, Pa and W. In our tests it moved some heavy elements' by next to nothing, and Bi's in Bi₂Se₃ by over half.", "The remaining notes are on the crystal's structure and ground state.", "Few compounds of Pa have been made, so a missing competing phase is likelier than usual.", "Where empty 5f levels set the gap, that in r²SCAN can be far narrower than a hybrid functional's, and we haven't tested it against measurement.", "With spin–orbit coupling a gap in r²SCAN is usually too narrow, so it needn't be nearer the real one than the gap without."], "values": {"sites": {"Tl": {"Vzz_1e21_V_per_m2": -16.4, "asymmetry": 0.19}, "Pa": {"Vzz_1e21_V_per_m2": -24.5, "asymmetry": 0.01, "Vzz_axis": "at 52° to its shortest bond (to O)"}, "W": {"Vzz_1e21_V_per_m2": 7.41, "asymmetry": 0.41}, "O1": {"Vzz_1e21_V_per_m2": 3.14, "asymmetry": 0.06, "isotope": "17O", "quadrupole_coupling_size_MHz": 1.94, "highest_NQR_line_MHz": 0.583}, "O2": {"Vzz_1e21_V_per_m2": 1.22, "asymmetry": 0.56, "isotope": "17O", "quadrupole_coupling_size_MHz": 0.757, "highest_NQR_line_MHz": 0.215}, "O3": {"Vzz_1e21_V_per_m2": 1.07, "asymmetry": 0.77, "isotope": "17O", "quadrupole_coupling_size_MHz": 0.665, "highest_NQR_line_MHz": 0.183}}}, "structure": {"cell": {"a": 7.377, "b": 7.851, "c": 11.015}, "sites": [["Tl", "4e", 0, 0.25, 0.6762], ["Pa", "4a", 0, 0, 0], ["W", "4c", 0.25, 0.25, 0.25], ["O", "4e", 0, 0.25, 0.2954], ["O", "4e", 0, 0.25, 0.9154], ["O", "16j", 0.2007, 0.0765, 0.1332]], "relaxed_in": "r²SCAN", "starting_structure": "a calculated one from the Alexandria database"}, "ground_state": {"method": "r²SCAN", "program": "dft", "energy_above_hull_meV_per_atom": 79, "magnetic_order": "none"}, "notes_on_the_results": {"notes": ["Among the atoms of Pa, Vzz lies along 2 different directions."]}, "run_times": {"this_property": ["r²SCAN single point with electric field gradients (18 atoms, 5×5×5 k-mesh, 800 eV cutoff): 98 s on 4 vCPUs (Intel Xeon)."]}}